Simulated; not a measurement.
{"material": "amorphous Co₆₂B₂₃Zr₉Mo₆", "nominal_atomic_percent": {"B": 23.0, "Co": 62.0, "Mo": 6.0, "Zr": 9.0}, "how_its_cells_were_made": "The learned potential PET-OMat-S 1.0 cooled 4 melts of about 100 atoms (starting temperature 2800 to 3400 K) at 76 to 94 K/ps, with its pressure corrected to DFT's, to 45% of their starting temperature, and then to 300 K in a few ps. VASP, in r²SCAN at one k-point, with collinear spin from a ferromagnetic start, then relaxed each glass's atoms and volume at 0 K. So fast a quench leaves more disorder than a real glass has, and the composition may really crystallise or unmix.", "cell": "Number 1 of 4. One cell's values scatter about the glass's.", "atoms_in_the_cell": {"B": 23, "Co": 61, "Mo": 6, "Zr": 9}, "structure": {"method": "A learned potential's quench, relaxed in r²SCAN by VASP.", "cubic_cell_side_angstrom": 10.235, "positions_angstrom": {"B": [[9.79, 5.63, 2.33], [7.06, 9.61, 6.44], [8.67, 4.06, 8.12], [0.06, 0.18, 4.51], [9.52, 0.65, 0.47], [4.97, 0.15, 8.56], [3.04, 9.39, 5.83], [5.95, 2.92, 1.9], [9.33, 5.18, 6.91], [8.37, 4.59, 1.89], [3.16, 2.39, 6.26], [0.06, 6.44, 9.55], [0.65, 7.19, 5.43], [9.85, 9.15, 7.8], [1.54, 3.21, 5.81], [2.47, 8.55, 0.72], [0.42, 9.33, 2.99], [7.33, 7.72, 9.21], [7.39, 8.6, 0.5], [7.79, 8.46, 5.21], [3.9, 6.61, 7.65], [4.78, 10.22, 3.33], [1.41, 1.77, 2.25]], "Co": [[6.22, 5.13, 2.1], [5.74, 2.04, 3.95], [4.43, 5.35, 9.1], [7.23, 4.86, 6.71], [5.19, 3.13, 5.95], [9.65, 8.94, 5.84], [6.36, 4.58, 4.43], [0.92, 5.26, 6.05], [10.13, 3.52, 2.23], [1.57, 9.09, 7.14], [2.5, 3.92, 9.69], [0.21, 7.12, 7.5], [10.01, 0.82, 6.82], [4.16, 0.77, 5.14], [2.43, 0.29, 3.23], [1.8, 0.88, 5.65], [2.82, 2.52, 4.03], [4.09, 9.2, 1.69], [1.0, 5.09, 0.7], [7.69, 2.97, 2.87], [8.62, 9.4, 3.69], [2.41, 3.43, 1.79], [0.41, 0.31, 9.09], [9.11, 9.09, 1.46], [8.89, 6.64, 5.66], [7.92, 8.06, 7.31], [2.69, 7.04, 6.09], [6.46, 6.97, 5.34], [9.36, 2.29, 8.77], [7.9, 6.3, 3.44], [2.14, 6.33, 8.97], [5.73, 9.52, 0.02], [5.84, 0.87, 6.89], [9.69, 1.06, 2.52], [6.1, 6.66, 7.98], [4.48, 3.61, 0.67], [3.22, 4.45, 5.22], [1.09, 9.99, 1.22], [0.65, 7.31, 1.13], [9.27, 4.28, 10.19], [6.26, 9.7, 4.63], [8.33, 2.31, 0.71], [1.48, 8.87, 4.71], [7.26, 2.64, 7.55], [4.38, 4.05, 3.1], [3.98, 8.57, 4.26], [4.26, 1.62, 2.2], [0.47, 4.67, 8.43], [3.29, 0.41, 7.52], [2.2, 8.08, 2.67], [0.66, 2.24, 0.38], [4.36, 6.23, 4.04], [8.5, 6.05, 8.57], [1.35, 8.5, 9.36], [2.83, 4.64, 7.43], [10.02, 7.39, 3.51], [4.92, 5.53, 6.31], [9.83, 3.19, 6.6], [9.26, 8.24, 9.47], [0.44, 2.27, 4.28], [5.84, 7.06, 0.14]], "Mo": [[3.92, 8.28, 9.13], [5.88, 1.74, 10.09], [4.48, 2.73, 8.25], [8.37, 6.58, 0.92], [4.96, 8.66, 6.75], [1.63, 2.34, 7.97]], "Zr": [[3.59, 6.18, 1.18], [6.75, 4.42, 9.81], [7.0, 0.49, 2.06], [3.03, 0.9, 10.23], [7.78, 0.09, 8.75], [6.15, 7.9, 2.68], [1.7, 5.52, 3.53], [8.05, 1.4, 5.12], [9.13, 4.39, 4.48]]}}, "density": {"method": "The volume that VASP's r²SCAN gave after the learned potential's quench.", "known_error": "Against 31 measured amorphous metals it was 3% high on average, and its root-mean-square error in a change was 9%.", "g_per_cm3": 8.12}}